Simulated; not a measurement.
{"formula": "Mg2RhSi2", "space_group": "P4/mbm", "property": "relaxed structure and formation energy", "method": {"name": "r²SCAN", "program": "dft", "known_error": "On alloys and other crystals with few anions or none in our tests, it missed measured formation enthalpies by 0.05 eV per atom and volumes by 1.5% on average. Its competing phases and elements may have used any of our builds. Put on one zero, their energies agreed within 0.13 meV per atom in nine of ten, but about one magnetic run in fifty ended in another state."}, "notes": ["A learned potential took the relaxation's first steps, and DFT finished it. No distortion of lower symmetry was looked for, except any that an order of spins or orbitals brings, so the crystal may be unstable against one.", "The hull is built from a list of measured and predicted phases of these elements, in the same method. Most of those were relaxed by a learned potential and then loosely by DFT, which in a few left the potential's cell as it was.", "In our tests the cohesive energies of 22 transition metals missed by 0.4 eV per atom on average, and a compound carries its elements' errors in proportion.", "The states at the Fermi level are averaged over about 0.1 eV.", "The formation energy is relative to hcp Mg, fcc Rh and diamond Si."], "structure": {"cell": {"a": 6.244, "c": 4.132}, "sites": [["Mg", "4g", 0.1765, 0.6765, 0], ["Rh", "2b", 0, 0, 0.5], ["Si", "4h", 0.3666, 0.8666, 0.5]], "relaxed_in": "r²SCAN", "before_relaxation": {"source": "a calculated one from the Open Quantum Materials Database", "space_group": "P4/mbm", "cell": {"a": 6.273, "c": 4.149}, "sites": [["Mg", "4g", 0.1767, 0.6767, 0], ["Rh", "2b", 0, 0, 0.5], ["Si", "4h", 0.3669, 0.8669, 0.5]]}}, "values": {"formation_energy_eV_per_atom": -0.475, "energy_above_hull_meV_per_atom": 34, "cohesive_energy_eV_per_atom": 4.11, "band_gap_eV": 0.0, "states_at_fermi_level_per_eV_per_atom": 0.17, "unenhanced_sommerfeld_coefficient_mJ_per_K2_per_mol_of_atoms": 0.4, "density_g_per_cm3": 4.28, "volume_Å3_per_atom": 16.11, "magnetic_order": "none", "dimensions_of_bonding": 3, "is_polar": false, "nearest_neighbours_Å": {"Si–Si": 2.36, "Rh–Si": 2.44, "Mg–Si": 2.66}, "neighbours": {"Mg": "6 Si (2 at 2.66 and 4 at 2.84 Å), 4 Rh at 3.09 Å and 5 Mg (1 at 3.12 and 4 at 3.25 Å)", "Rh": "4 Si at 2.44 Å and 8 Mg at 3.09 Å", "Si": "1 Si at 2.36 Å, 2 Rh at 2.44 Å and 6 Mg (2 at 2.66 and 4 at 2.84 Å)"}, "lowest_mixture_of_other_formulas": [{"formula": "MgRhSi", "space_group": "Pnma", "share_of_atoms": 0.6, "formation_energy_eV_per_atom": -0.745, "structure_is_from": "OQMD"}, {"formula": "Mg2Si", "space_group": "Fm-3m", "share_of_atoms": 0.3, "formation_energy_eV_per_atom": -0.204, "structure_is_from": "the Materials Project"}, {"formula": "Si", "share_of_atoms": 0.1}], "energy_above_that_mixture_meV_per_atom": 34}, "notes_on_the_results": {"notes": ["Another structure of this formula, one from OQMD in space group C2/m, lies 23 meV per atom below the crystal. That structure has a formation energy of −0.497 eV per atom and 16.7 Å³ per atom, and is listed with 10 atoms in its primitive cell. On its own mesh of k-points, that structure's gap is zero in r²SCAN.", "No moments survive from a start with parallel spins."]}, "run_times": {"relaxation_and_ground_state": ["The learned potential PET-MAD, first guess at the structure, which DFT may not use (10 atoms): 13 s on 4 vCPUs (AMD EPYC).", "r²SCAN single point, 4 runs (10 atoms): from 6 s (192 k-points, light settings) to 13 s (512 k-points) on 4 vCPUs (AMD EPYC), summing to 36 s.", "r²SCAN relaxation (10 atoms, 216 k-points, 5 steps): 13 s on 4 vCPUs (AMD EPYC).", "r²SCAN single point with band energies (10 atoms, 300 k-points, bands at 153 k-points): 7 s on 16 vCPUs (AMD EPYC).", "Together these used 6.0 vCPU-minutes."]}}